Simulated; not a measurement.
{"formula": "Ca2CoGa3", "space_group": "P6_3/mmc", "property": "magnetocrystalline anisotropy and orbital moments", "method": {"name": "r²SCAN with spin–orbit coupling, in the projected form, by second variation, summed by tetrahedra, without the spins' canting", "program": "dft", "known_error": "On 20 ferromagnetic metals in our tests, given their measured structures and orders, it had the measured easy direction for 16 and the anisotropy constant within a factor of two for 10, but another order can reverse its sign. r²SCAN has no unique form for spins that can tilt. On 60 random magnets with small cells, in the DFT code but with smearing, older PAW data and coarser k-meshes, the spin–orbit part in its multicollinear form, which we trust less, differed from the projected form's by a median of 21%, and had the other sign for 6."}, "notes": ["The anisotropy is for 0 K, and includes the dipolar energy. We haven't tested the orbital moments against measurements.", "The remaining notes are on the crystal's structure and ground state.", "r²SCAN puts the magnetic metals Cr, Fe and Co too low in energy beside many of their compounds, so one that has been made can seem unstable, most of all where that element is among its competing phases.", "r²SCAN can give a metal moments that are too large, or that the real one lacks, and can choose the wrong order."], "caution": "The crystal's structure or ground state is in some doubt; see the notes after the results.", "values": {"anisotropy_constant_MJ_per_m3": -0.39, "anisotropy_energy_meV_per_magnetic_atom": -0.27, "easy_plane_at_right_angles_to": "c", "direction_is_clear_of_the_k_point_error": true, "orbital_moments_μB": {"spins along c": {"Co": 0.099, "Ga": 0.0}, "spins along [120]": {"Co": 0.089, "Ga": -0.002}}}, "structure": {"cell": {"a": 5.538, "c": 8.459}, "sites": [["Ca", "4f", "1/3", "2/3", 0.054], ["Co", "2a", 0, 0, 0], ["Ga", "6h", 0.8419, 0.6838, 0.25]], "relaxed_in": "r²SCAN", "starting_structure": "a calculated one from the Alexandria database"}, "ground_state": {"method": "r²SCAN", "program": "dft", "energy_above_hull_meV_per_atom": 86, "magnetic_order": "antiferromagnetic"}, "notes_on_the_results": {"notes": ["In the calculated order, spins are parallel out to 4.23 Å, and opposed in 2/3 of the Co–Co pairs at 5.54 Å and in 2/3 at 6.97 Å. The real crystal's pattern can be another.", "Spin–orbit coupling is added to the collinear state by second variation. In r²SCAN the spin moments within atomic spheres are Co ±1.36 μB.", "The spins lie in the plane at right angles to c. Along c they cost 0.272 meV per magnetic atom more, so K = −0.387 MJ/m³, to within about 0.040 from the k-points and how they are summed. The order has less symmetry than the crystal, and this is for the domain whose spins are reversed by the shortest step along [110] and kept by that along a.", "In meV per magnetic atom, the energy along [120] less that along c is made of −0.279 from spin–orbit coupling in second variation with smearing, +0.003 from removing the smearing and +0.005 from the dipolar fields between the atoms (without a sample's shape). Half the change in each element's spin–orbit energy is Ca +0.003, Co −0.127, Ga −0.146. That splits what two elements cause together equally between them, and would add up to the first part if second order were exact.", "Orbital moments are means over a site's atoms, projected on orthogonalised (Löwdin) atomic orbitals, in second variation, and positive where parallel to the atom's spin.", "The dipolar part is summed over the spin density of the run without spin–orbit coupling. It leaves out each atom's field on itself, taking an atom to be all the points that lie nearest to it. With touching spheres as the atoms, it would be +0.006 meV per magnetic atom, in place of +0.005.", "In its projected form, r²SCAN sees the spin density only along the direction that is being tested, so a tilt of the spins away from that direction has no exchange field. Symmetry lets the spins cant when they lie along some of these directions. The projected form leaves out the energy of that canting, which can exceed the whole anisotropy, and reverse its sign.", "The finest k-mesh has 864 points. The directions' energies are summed on it by tetrahedra, which have no smearing but converge more slowly with the k-mesh. The density, the spin and orbital moments and the elements' shares have a Gaussian smearing of 0.1 eV. The PAW data and the cutoff, of 561 eV, are the defaults of the DFT code.", "The remaining notes are on the crystal's structure and ground state.", "A non-collinear magnetic order, of which none was calculated, is likely to be lower."]}, "run_times": {"this_property": ["r²SCAN single point (24 atoms, 108 k-points, spin-polarised): 1.9 min on 8 vCPUs (Intel Xeon).", "NumPy and SciPy, dipolar sum over the spin density: 23 s on 8 vCPUs (Intel Xeon).", "r²SCAN single point with force-theorem magnetic anisotropy, continued from the converged state (24 atoms, 108 k-points, 864-point k-mesh for the non-self-consistent bands, spin-polarised): 22 min on 8 vCPUs (Intel Xeon).", "Together these used 3.2 vCPU-hours."]}}